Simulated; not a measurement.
{"formula": "Mn2Mo3O8", "space_group": "P6_3mc", "property": "magnetic ordering temperature, exchange couplings and magnons", "method": {"name": "r²SCAN+U (U = 1.7 eV on Mn and 2.7 eV on Mo) fit to collinear orders' energies, with a classical Monte Carlo", "program": "The DFT code and UppASD 6.0.2", "known_error": "On oxides and fluorides with a U it was mostly too low, and came within a quarter of the measured ordering temperature for 7 of 9 in our first test but only 1 of 11 in a second, where it gave 0.1 to 2 times the measured one, and it was far too high for a ferromagnetic iodide."}, "notes": ["These values belong to the calculated collinear order, which may well not be the real one, and another order would have others.", "The couplings are from the energies of collinear orders, with the relaxed crystal held. 17 runs were made, in cells of up to 52 atoms. The k-meshes have 16 to 48 points.", "The Curie–Weiss temperature is much rougher than an ordering temperature, and can have the wrong sign where couplings compete.", "A coupling's neighbours are the number of such pairs that an atom of its first site has, on average.", "With the same couplings, quantum spins S would have mean-field and Curie–Weiss temperatures (S + 1)/S times as large as these classical ones.", "With a U the couplings and magnons may still be too strong. Classical spins order too low, which can hide that in the temperature.", "An element's sites are numbered as they come in the structure.", "The remaining notes are on the crystal's structure and ground state.", "In our tests on oxides, the gap in r²SCAN with a U missed measured ones by 0.5 eV on average, and was about as often too wide as too narrow.", "r²SCAN+U can choose the wrong magnetic order, or give one to a crystal that really has none.", "A U works against bonds between atoms of Mo or W, and favours moments in their place: in our tests with r²SCAN, it removed the pairs of MoO₂'s measured structure, and took the real La₂Mo₂O₇ from 9 to 67 meV per atom above the hull. This crystal has such bonds, so its energy above the hull is probably too high."], "caution": "Some of these results are doubtful; see the notes after them.", "structure": {"cell": {"a": 5.799, "c": 10.303}, "sites": [["Mn", "2b", "1/3", "2/3", 0], ["Mn", "2b", "1/3", "2/3", 0.4381], ["Mo", "6c", 0.1453, 0.8547, 0.7021], ["O", "2a", 0, 0, 0.0637], ["O", "2b", "1/3", "2/3", 0.8031], ["O", "6c", 0.1644, 0.8356, 0.3159], ["O", "6c", 0.4876, 0.5124, 0.5929]], "relaxed_in": "r²SCAN+U (U = 1.7 eV on Mn and 2.7 eV on Mo)", "starting_structure": "a measured one from the Crystallography Open Database"}, "values": {"neel_temperature_K": null, "mean_field_temperature_K": null, "curie_weiss_temperature_K": -54, "model_keeps_the_order": null, "magnon_bandwidth_meV": null, "mean_spins_with_what_they_induce_μB": {"Mn1": 5.0, "Mn2": 5.0}, "chief_couplings": [{"pair": "Mn1–Mn2", "distance_Å": 3.41, "neighbours": 3, "spins": "opposed", "J_meV": -4.36}, {"pair": "Mn1–Mn2", "distance_Å": 4.51, "neighbours": 1, "spins": "parallel", "J_meV": -0.8}]}, "measured": ["The measured magnetic order of its Mn atoms is ferrimagnetic, with the two Mn sites' moments antiparallel and cancelling, on a single crystal, at low temperature (quoted by Szaller et al., arXiv:2009.11683, 2020).", "The measured Curie temperature of its Mn atoms is 41 K, on a single crystal (quoted by Szaller et al., arXiv:2009.11683, 2020).", "The measured Weiss temperature is −132.5 K, from the magnetic susceptibility, on a polycrystal (McPhillips et al., 2024).", "A real order can be non-collinear, or repeat over a longer distance than any of the few arrangements that are calculated.", "A measured Weiss temperature is the intercept of a fit, and depends on the range that is fitted and on the crystal field as well as on the exchange.", "Measured: Curie-Weiss temperature -132.5 K (for Mn, from the magnetic susceptibility, on a polycrystal)."], "ground_state": {"method": "r²SCAN+U", "program": "dft", "energy_above_hull_meV_per_atom": 72, "magnetic_order": "antiferromagnetic"}, "notes_on_the_results": {"notes": ["They are fitted to E = −Σ J e·e over pairs of unit vectors, so a positive J favours parallel spins. There are 7 couplings, out to 6.1 Å, which take in those of longer bonds. Of the couplings, 5 are too small to tell from none, and taken as none. The fit misses the energies by 0.61 meV per spin, where those energies span 14 meV per spin. So large a misfit could hide weak couplings that matter, so the results are rough.", "All of one atom's couplings add up to: Mn1 +12.3, Mn2 +12.3 meV. In such a sum each counts as positive where it favours this order. In the model, parallel spins lie 13 meV per spin above this order, with the structure held.", "Cooled in UppASD, the model ends in another collinear order, 0.80 meV per spin below this order. That gain is 11.6% of the cooled state's energy. In that state the Mn1–Mn2 pairs at 4.51 Å that are parallel in this order have a mean cosine of −1.00. The gain is under twice what the fit misses its own energies by, so it doesn't show which state is really lower.", "In a classical Monte Carlo (UppASD) the cooled state orders at 30 K, against 54 K in mean field. Since that state isn't the collinear order that was calculated, neither of its temperatures is given as a value.", "The remaining notes are on the crystal's structure and ground state.", "Started from a learned potential's guess instead, DFT relaxes the crystal into another form, with space group P6_3mc and 12.45 Å³ per atom, which is 16 meV per atom lower, and which the energy above the hull doesn't count."]}, "run_times": {"this_property": ["r²SCAN+U single point, 6 runs (26 atoms, 48 k-points, spin-polarised): 25 to 31 s each on 4 vCPUs (AMD EPYC), summing to 2.8 min.", "r²SCAN+U single point, 11 runs (52 atoms, 16 k-points, spin-polarised): 18 to 96 s each on 16 vCPUs, summing to 7.1 min.", "UppASD, classical Heisenberg Monte Carlo temperature scan with the model's ground state (4 spins and 8 couplings per cell, supercells of some thousands of spins): 26 s on 16 vCPUs (AMD EPYC).", "Together these used 2.2 vCPU-hours."]}}